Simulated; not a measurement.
{"formula": "Ti2Zn5Ge", "space_group": "Pbam", "property": "optical response and colour of a metal", "method": {"name": "r²SCAN", "program": "dft", "known_error": "In our tests on 21 metals, its reflectance near 633 nm missed the measured one by 4 percentage points in the median, but by 19 to 28 in copper, TiN and AuAl₂, and in an earlier test by 38 in VN."}, "notes": ["The spectrum is that of independent particles, without local fields or spin–orbit coupling. The free electrons' damping isn't calculated, but taken as 0.1 eV. The transitions between bands are smeared by 0.1 eV, and their lifetimes, which would smooth peaks and dips, are left out.", "A reflectance is a flat surface's at normal incidence, and the colour is that of its mirror reflection in daylight. They and ε are means over polarisations. The film is free-standing and has that mean ε, and the sunlight is AM1.5G. The sphere is far smaller than the wavelength, and a value for a range is a mean over photon energy.", "The lowest plasmon is taken as the first energy at which ε₁ rises through zero with an ε₂ under 2, or under 5 if that zero is sharp. The strongest peak of energy loss can lie far higher. Over 8 eV ε₁ often grazes zero, so the plasmon can be many eV wide, and another zero could have counted. Its energy hasn't been tested against measurement."], "values": {"unscreened_plasma_energy_of_free_electrons_eV": 3.9, "least_unscreened_plasma_energy_over_polarisations_eV": 3.56, "polarisation_of_plasmon_and_onset": "along c", "lowest_plasmon_eV": 15.37, "interband_onset_eV": null, "reflectance_percent": {"450 nm": 45, "550 nm": 51, "633 nm": 49, "650 nm": 49}, "permittivity_at_633_nm": {"ε1": 6.0, "ε2": 19}, "interband_ε2": {"0.5 eV": 46, "0.75 eV": 32, "1 eV": 27, "1.25 eV": 19, "1.5 eV": 18, "2 eV": 19, "3 eV": 12, "5 eV": 16}, "colour_CIELAB": {"L*": 76, "a*": -3, "b*": 5, "C*": 5}, "sunlight_absorbed_by_an_opaque_piece_percent": 47, "daylight_through_a_10_nm_film_percent": 23, "width_of_hyperbolic_range_eV": 0.0, "absorption_of_a_small_sphere_in_water_um2_per_um3": {"400 to 700 nm": 14, "700 to 1350 nm": 6.2}, "mean_interband_ε2_from_800_to_2500_nm": 27}, "structure": {"cell": {"a": 5.533, "b": 11.059, "c": 3.815}, "sites": [["Ti", "4g", 0.2255, 0.3835, 0], ["Zn", "2b", 0, 0, 0.5], ["Zn", "4g", 0.2221, 0.135, 0], ["Zn", "4h", 0.0212, 0.7552, 0.5], ["Ge", "2d", 0, 0.5, 0.5]], "relaxed_in": "r²SCAN", "starting_structure": "a calculated one from the Alexandria database"}, "ground_state": {"method": "r²SCAN", "program": "dft", "energy_above_hull_meV_per_atom": 0, "magnetic_order": "none"}, "notes_on_the_results": {"notes": ["The free electrons' plasma energy is 3.90 eV (3.6 along a, 3.6 along b and 4.4 along c). The plasmon is given for light polarised along c, where the crystal conducts best. That polarisation's ε₁ first rises through zero at 1.52 eV, but with an ε₂ of 18 that is too damped to count as a plasmon. The lowest zero that is sharp, or has little loss, is the plasmon at 15.37 eV.", "Up to 8 eV, the mean ε₂ of the transitions between bands has a local peak of 19 at 4.6 eV. For light polarised along c, the ε₂ of the transitions between bands is already over 1 at 0.3 eV, the lowest energy that is looked at, so no onset is given. A clear window, in which it stays under 1 just above the plasmon, is looked for only where the plasmon lies under 5 eV.", "At 633 nm, depending on the polarisation, it reflects 51% along a, 49% along b and 49% along c, a contrast of 2 points.", "Between 0.5 and 5 eV, a small sphere of it in water absorbs with its most prominent peak at 3.16 eV, where its cross-section for each volume is 21 μm² per μm³ and ε is 3.3 + 11i for the polarisation that absorbs most. By 5 eV that cross-section has risen further, to 33. The sphere's plasmon needs ε₁ near −3.5 and a small ε₂.", "From 1.10 eV to 1.52 eV, ε₁ is negative for one polarisation and positive for another, and that is the widest of several such stretches. But to count as hyperbolic it has to be larger in size than ε₂ in both, and no such range is 0.05 eV wide. Within that stretch it comes nearest at 1.27 eV, where ε is 4.5 + 20i along a, 1.8 + 17i along b and −4.9 + 22i along c."]}, "run_times": {"this_property": ["r²SCAN single point with independent-particle optics (16 atoms, 252 k-points, 126-point k-mesh for the optics, 192 bands, k·p interpolation between the k-points): 2.5 min on 4 vCPUs (AMD EPYC)."]}}